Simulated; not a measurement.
{"formula": "Ca6Bi2AsP", "space_group": "P2_1/c", "property": "self-trapping of a carrier as a small polaron", "of": {"carrier": "hole"}, "method": {"name": "r²SCAN+rVV10 supercell at one k-point, searched from several distortions in PBEsol, with the carrier's self-interaction avoided by taking its energy from an orbital of the distorted, neutral cell and its forces from a run with a twentieth of it, and corrected for the cell's size", "program": "VASP 6.6.1, with our DFT code for the permittivities, and pydefect 0.10.1 for the correction", "known_error": "In 34 cases in oxides and halides, of which only three were free holes, it agreed with measurement on whether a carrier traps itself."}, "notes": ["The values leave out spin–orbit coupling.", "The remaining notes are on the crystal's structure and ground state.", "Without spin–orbit coupling, the gap in r²SCAN+rVV10 of a compound of Pb, Bi or Po can be far wider than the real one, as it is in PbTe and Bi₂Te₃.", "With spin–orbit coupling a gap in r²SCAN+rVV10 is usually too narrow, so it needn't be nearer the real one than the gap without."], "structure": {"cell": {"a": 7.514, "b": 7.875, "c": 13.065, "beta": 125.12}, "sites": [["Ca", "4e", 0.1447, 0.0444, 0.2525], ["Ca", "4e", 0.2504, 0.6944, 0.054], ["Ca", "4e", 0.3635, 0.1993, 0.0547], ["Bi", "4e", 0.2678, 0.0653, 0.7499], ["As", "2a", 0, 0, 0], ["P", "2d", 0.5, 0, 0.5]], "relaxed_in": "r²SCAN+rVV10", "starting_structure": "a calculated one from the Alexandria database"}, "values": {"trapping_energy_eV": 0.0}, "ground_state": {"method": "r²SCAN+rVV10", "program": "our DFT code", "energy_above_hull_meV_per_atom": 6, "magnetic_order": "none"}, "notes_on_the_results": {"notes": ["The supercell has 60 atoms, and its images lie 10.9 Å apart. In that cell, at one mean-value k-point, away from Γ, VASP relaxed four starting distortions with PBEsol, and then with r²SCAN+rVV10 the two lowest that stayed localised and the likeliest that didn't. In r²SCAN+rVV10, at that k-point, the undistorted cell's highest filled orbital is 60% on Bi, 18% on Ca, 14% on As and 8% on P, counting only what lies within spheres about the atoms. The hole's level is the energy of the highest filled orbital of the distorted, neutral cell.", "A localised hole is only metastable, and costs 0.05 eV more than a free one at the valence-band top. So the trapping energy is given as 0, though that cost is within this method's error. Its level lies 0.21 eV above that edge, and the distortion costs 0.26 eV.", "26% of its orbital is on one Bi, with 21% on another Bi and 20% on one As, up to 5.6 Å away. The first Bi's 8 bonds to Ca, of 3.21 to 3.78 Å, change by between −0.01 and +0.15 Å.", "These energies already include pydefect's correction for the cell's small size, mostly for the ions' polarisation beyond it. It lowers the hole's energy by 0.09 eV and deepens its level by 0.19 eV, but those parts depend on the supercell, and only the totals belong to the crystal. The correction uses a high-frequency permittivity of 8.4 to 8.9 by axis, and a static permittivity of 17 to 25 by axis.", "A starting distortion around a single atom was calculated for Bi, Ca, As and P. A lower state may have been missed, since the starting structures covered one of the three sites of Ca."]}, "run_times": {"this_property": ["Our DFT code, r²SCAN single point (20 atoms, 18 k-points): 19 s on 4 vCPUs (AMD EPYC).", "Our DFT code, r²SCAN single point (20 atoms, 72 k-points): 20 s on 16 vCPUs (AMD EPYC).", "Our DFT code, r²SCAN single point with band energies (20 atoms, 18 k-points, bands at 53 k-points): 23 s on 16 vCPUs (AMD EPYC).", "Our DFT code, r²SCAN single point with band energies (20 atoms, 18 k-points, bands at 5 k-points): 26 s on 4 vCPUs (AMD EPYC).", "Our DFT code, r²SCAN DFPT Γ-point phonons, permittivity and Born charges with their ground state (20 atoms, 36 k-points, further k-points of its own for the field's response): 4.8 min on 16 vCPUs (Intel Xeon).", "pydefect, finite-size charge corrections, 5 runs: 2 to 3 s each on 4 vCPUs, summing to 11 s."]}}